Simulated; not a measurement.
{"formula": "Rb2In4O7", "space_group": "P-31m", "property": "electric field gradients and quadrupole couplings", "method": {"name": "r²SCAN", "program": "dft", "known_error": "In our tests on 74 crystals, 83 quadrupole couplings of various elements lay typically 10% from the measured ones, and within 25% four times in five, though small ones can be far off."}, "notes": ["The gradients are for atoms at rest. Vzz is the tensor's principal value of largest size. A coupling is the size of eQVzz/h, for the isotope's tabulated quadrupole moment Q (Stone, IAEA, INDC(NDS)-0833, 2021). A site's number counts its element's sites in the structure's order.", "Spin–orbit coupling is left out, which can move the gradients at and beside In. In our tests it moved some heavy elements' by next to nothing, and Bi's in Bi₂Se₃ by over half.", "The remaining notes are on the crystal's structure and ground state.", "The gap of an oxide of Zn, Cd, In or tetravalent Sn in r²SCAN is often half the real one."], "caution": "Some of these results are doubtful; see the notes after them.", "values": {"sites": {"Rb": {"Vzz_1e21_V_per_m2": -7.36, "asymmetry": 0.0, "isotope": "87Rb", "quadrupole_coupling_size_MHz": 23.8, "highest_NQR_line_MHz": 11.9}, "In1": {"Vzz_1e21_V_per_m2": 1.98, "asymmetry": 0.0, "Vzz_axis": "along c", "isotope": "115In", "quadrupole_coupling_size_MHz": 37.0, "highest_NQR_line_MHz": 6.17}, "In2": {"Vzz_1e21_V_per_m2": 3.0, "asymmetry": 0.0, "Vzz_axis": "along c (towards a neighbouring O)", "isotope": "115In", "quadrupole_coupling_size_MHz": 56.0, "highest_NQR_line_MHz": 9.33}, "O1": {"Vzz_1e21_V_per_m2": 8.78, "asymmetry": 0.0, "isotope": "17O", "quadrupole_coupling_size_MHz": 5.44, "highest_NQR_line_MHz": 1.63}, "O2": {"Vzz_1e21_V_per_m2": 5.46, "asymmetry": 0.82, "isotope": "17O", "quadrupole_coupling_size_MHz": 3.38, "highest_NQR_line_MHz": 0.921}}}, "structure": {"cell": {"a": 5.65, "c": 7.364}, "sites": [["Rb", "2c", "1/3", "2/3", 0], ["In", "2d", "1/3", "2/3", 0.5], ["In", "2e", 0, 0, 0.2758], ["O", "1a", 0, 0, 0], ["O", "6k", 0.358, 0, 0.3348]], "relaxed_in": "r²SCAN", "starting_structure": "a calculated one from the Materials Project"}, "ground_state": {"method": "r²SCAN", "program": "dft", "energy_above_hull_meV_per_atom": 13, "magnetic_order": "none"}, "notes_on_the_results": {"notes": ["By Löwdin's projections, In1's p orbital along the axis of Vzz holds 0.41 electrons, and the two across it 0.39 each on average; In2's p orbital along the axis of Vzz holds 0.42 electrons, and the two across it 0.42 each on average. These counts move charge from anions to cations, so they compare only between sites with like neighbours, and to about 0.03 electron. In our tests an imbalance of under 0.2 electron followed the gradient poorly.", "Where the asymmetry is near 1, Vzz's sign and axis say little."]}, "run_times": {"this_property": ["r²SCAN single point with electric field gradients (13 atoms, 245 k-points): 18 s on 4 vCPUs (Intel Xeon).", "r²SCAN single point (13 atoms, 245 k-points): 24 s on 4 vCPUs (Intel Xeon).", "Together these used 2.8 vCPU-minutes."]}}